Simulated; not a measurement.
{"formula": "Mg2C3", "space_group": "C2/m", "property": "point defect", "of": {"defect": "C vacancy", "site": ["C", "2a", 0, 0, 0]}, "method": {"name": "r²SCAN supercell at one k-point, searched from several starting structures in PBEsol, corrected for its size, and set against HSE06's band edges", "program": "VASP 6.6.1, with our DFT code for the band edges and the permittivity, and pydefect 0.10.1 for the correction", "known_error": "This sort of defect wasn't checked systematically, but donors' levels deeper than 0.1 eV were 0.4 eV from measured ones on average, and anion vacancies' 0.6 eV; formation energies were 0.5 eV off for Schottky and Frenkel pairs, nearly all in halides, and a like calculation of neutral oxygen vacancies was 0.8 eV off."}, "notes": ["The remaining notes are on the crystal's structure and ground state.", "The gap in r²SCAN is typically 20 to 30% too narrow, by our tests."], "caution": "Some of these results are doubtful; see the notes after them.", "structure": {"cell": {"a": 4.773, "b": 4.678, "c": 5.012, "beta": 104.31}, "sites": [["Mg", "4i", 0.3083, 0, 0.6984], ["C", "2a", 0, 0, 0], ["C", "4i", 0.1957, 0, 0.2386]], "relaxed_in": "r²SCAN", "starting_structure": "a calculated one from the Materials Cloud three-dimensional crystals database, as copied in the data set Massive Atomic Diversity"}, "values": {"host_band_gap_eV": 2.3, "stable_charges": [2, 1, 0, -1, -2], "further_charges_may_be_stable": true, "transition_levels": [{"charges": "+2/+1", "above_valence_band_eV": 1.44, "below_conduction_band_eV": 0.86}, {"charges": "+1/0", "above_valence_band_eV": 1.55, "below_conduction_band_eV": 0.75}, {"charges": "0/-1", "above_valence_band_eV": 1.82, "below_conduction_band_eV": 0.48}, {"charges": "-1/-2", "above_valence_band_eV": 1.91, "below_conduction_band_eV": 0.39}], "formation_energy_with_fermi_level_at_valence_band_top_eV": {"+2": -0.5, "+1": 0.94, "0": 2.49, "-1": 4.32, "-2": 6.23}, "formation_energy_with_fermi_level_in_mid_gap_eV": 1.81, "growth_for_these_energies": {"favours_the_defect": "most", "chemical_potentials_from_elements_at_0_K_eV": {"C": 0.0}, "in_equilibrium_with": ["the phases into which the crystal would decompose, in its place", "elemental Mg"]}, "unpaired_electrons": {"+2": 0, "+1": 1, "0": 0, "-1": 1, "-2": 0}, "capture_of_a_carrier": {"charge_before": 1, "captures": "hole", "zero_phonon_line_eV": 1.44, "relaxation_energy_eV": 0.67, "mean_phonon_energy_meV": 79, "huang_rhys_factor": 8.4, "classical_barrier_to_nonradiative_capture_eV": 0.22, "emission_peak_if_radiative_eV": 0.77, "emission_width_at_300_K_eV": 0.57}}, "ground_state": {"method": "r²SCAN", "program": "our DFT code", "energy_above_hull_meV_per_atom": 112, "magnetic_order": "none"}, "notes_on_the_results": {"notes": ["Charges from +2 to −2 were calculated, in a supercell of 80 atoms whose images lie 9.6 Å apart. There, at one mean-value k-point, away from Γ, VASP relaxed 17 defect structures with PBEsol, and then, with r²SCAN, the best at each charge that the defect held. A relaxation stops, often at its first step in the second functional, once it is predicted to gain under 4 meV more in the first or 8 meV in the second, and that gain is counted. One that runs out of steps may have up to 50 meV left. The size correction (after Kumagai and Oba) uses a static permittivity of 13 to 20 by axis. Of two sites it is on the one that is lowest at a charge of 0, by 0.03 eV in PBEsol. Its other charges were started only there, and on another site its levels may differ.", "Aligned by the mean electrostatic potential, HSE06's valence-band top lies 0.40 eV below r²SCAN's, and its conduction-band bottom 0.03 eV above r²SCAN's, whose gap is 1.87 eV with the supercell's settings. Unless it is said below, a deep level stays put while those edges move, so its depth changes by that edge's shift.", "At a charge of 0, its 2 nearest C (at first 1.32 Å away) move about 0.65 Å inwards. At a charge of −1, with one unpaired electron and 60% of the atoms' spin on two C, its 2 nearest C (at first 1.32 Å away) move about 0.55 Å inwards. At a charge of +1, with one unpaired electron and 45% of the atoms' spin on two C, one C atom nearby moves 1.1 Å, into the empty site (so that the vacancy is then on that atom's site), and then has 1 C at 1.31 Å. At a charge of +2, one C atom nearby moves 1.3 Å, into the empty site (so that the vacancy is then on that atom's site), and then has 1 C at 1.27 Å. At a charge of −2, its 2 nearest C (at first 1.32 Å away) move about 0.25 Å inwards.", "These energies put the crystal 112 meV per atom above its competing phases of other formulas, so it is taken as level with them, which narrows the chemical potentials' range or fixes them.", "At a charge of +1 the defect can capture a hole from the valence-band top, which frees 1.44 eV. The atoms then move, by 1.9 amu^½ Å in mass-weighted distance, and give 0.67 eV to phonons, so the emission peaks at 0.77 eV. Of that relaxation, 0.19 eV is the correction for the cell's size, mostly for the ions' polarisation beyond it. The motion and its forces are only those within the cell. By the forces that set off that motion, the phonons' mean energy is 79 meV, and so the Huang–Rhys factor is 8.4. That makes the band 0.54 eV wide at half its height in the cold, and 0.57 eV at 300 K. The two states' parabolas cross 0.22 eV up, which is the classical barrier to capture without light. Any error in HSE06's gap passes into these energies. Stiff modes rule the phonons' mean energy, so the Huang–Rhys factor is a lower bound. In our tests in GaN, this method's emission peaks were 0.15 to 0.9 eV too low.", "A separate search, for the crystal's doping limits, found this defect lower, with a formation energy at the valence-band top of 8.15 eV at a charge of −3 and 10.37 eV at −4, though perhaps on another site. So a stable charge or a level may be missing or wrong here.", "With the Fermi level less than 0.25 eV above the valence-band top its energy is below zero, so it would form until it had pushed the Fermi level back. No growth is in equilibrium with so unstable a crystal. Its own atoms' chemical potentials are on average 0.11 eV higher than those that are used, and one element's may be several times that, which would shift the formation energies, but not the levels.", "The charges +1 and −1 are stable by 0.06 eV at most, which is within this method's error, so they may not all be stable. At a charge of +1 and +2 the vacancy has moved from the site that is named to a neighbouring one, which may be of another kind. Only the nearest neighbours are listed, so longer bonds may be left out.", "The remaining notes are on the crystal's structure and ground state.", "Another structure of this formula, one from the Materials Project in space group Pnnm, lies 53 meV per atom below the crystal."]}, "run_times": {"this_property": ["Our DFT code, r²SCAN single point (5 atoms, 192 k-points): 5 s on 4 vCPUs (AMD EPYC).", "Our DFT code, HSE06 single point with band energies (5 atoms, 192 k-points, bands at 5 k-points): 20 s on 16 vCPUs (AMD EPYC).", "Our DFT code, r²SCAN single point with band energies (5 atoms, 405 k-points, bands at 4 k-points): 7 s on 4 vCPUs (AMD EPYC).", "Our DFT code, r²SCAN DFPT Γ-point phonons, permittivity and Born charges with their ground state (5 atoms, 288 k-points, further k-points of its own for the field's response): 14 s on 16 vCPUs (AMD EPYC).", "pydefect, finite-size charge corrections, 18 runs: 2 to 3 s each on 4 vCPUs (AMD EPYC), summing to 50 s.", "Its runs, timed or not, include those on the perfect crystal, and any on an element, but not those behind its hull of competing phases."]}}